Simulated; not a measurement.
{"formula": "BiAuO2", "space_group": "R-3m", "property": "relaxed structure and formation energy", "method": {"name": "r²SCAN", "program": "dft", "known_error": "On oxides and halides in our tests, it missed measured formation enthalpies by 0.07 eV per atom and volumes by 1% on average. Its competing phases and elements may have used any of our builds. Put on one zero, their energies agreed within 0.13 meV per atom in nine of ten, but about one magnetic run in fifty ended in another state."}, "notes": ["A learned potential took the relaxation's first steps, and DFT finished it. No distortion of lower symmetry was looked for, except any that an order of spins or orbitals brings, so the crystal may be unstable against one.", "The values with spin–orbit coupling rest on a further run, with no atom moved. All the others leave it out. In our tests on four compounds of Pb, formation energies lay 0.12 eV per atom below measured enthalpies on average without the coupling, and 0.03 below with it.", "The hull is built from a list of measured and predicted phases of these elements, in the same method. Most of those were relaxed by a learned potential and then loosely by DFT, which in a few left the potential's cell as it was.", "In our tests the cohesive energies of 22 transition metals missed by 0.4 eV per atom on average, and a compound carries its elements' errors in proportion.", "Without spin–orbit coupling, which lowers free atoms of Tl, Pb, Bi and Po, the cohesive energy is too high.", "The formation energy is relative to rhombohedral Bi, fcc Au and O₂ molecules.", "With spin–orbit coupling a gap in r²SCAN is usually too narrow, so it needn't be nearer the real one than the gap without."], "caution": "Some of these results are doubtful; see the notes after them.", "structure": {"cell": {"a": 3.734, "c": 18.3}, "sites": [["Bi", "3a", 0, 0, 0], ["Au", "3b", 0, 0, 0.5], ["O", "6c", 0, 0, 0.3901]], "relaxed_in": "r²SCAN", "before_relaxation": {"source": "a calculated one from the Alexandria database", "space_group": "R-3m", "cell": {"a": 3.762, "c": 18.586}, "sites": [["Bi", "3a", 0, 0, 0], ["Au", "3b", 0, 0, 0.5], ["O", "6c", 0, 0, 0.3902]]}}, "values": {"formation_energy_eV_per_atom": -0.727, "energy_above_hull_meV_per_atom": 140, "cohesive_energy_eV_per_atom": 3.57, "band_gap_eV": 0.83, "gap_is_direct": false, "least_direct_gap_eV": 2.02, "density_g_per_cm3": 9.87, "volume_Å3_per_atom": 18.42, "magnetic_order": "none", "formation_energy_with_spin_orbit_eV_per_atom": -0.594, "band_gap_with_spin_orbit_eV": 0.38, "least_direct_gap_with_spin_orbit_eV": 1.38, "dimensions_of_bonding": 3, "is_polar": false, "nearest_neighbours_Å": {"Au–O": 2.01, "Bi–O": 2.39}, "neighbours": {"Bi": "6 O at 2.39 Å [BiO₆ octahedron, angles 77 to 103°]", "Au": "2 O at 2.01 Å (180° apart)", "O": "1 Au at 2.01 Å and 3 Bi at 2.39 Å"}, "shortest_distances_of_other_pairs_Å": {"Bi–Bi": 3.73, "Au–Au": 3.73, "Bi–Au": 3.74}, "lowest_mixture_of_other_formulas": [{"formula": "Bi4Au2O9", "space_group": "Pbca", "share_of_atoms": 0.625, "formation_energy_eV_per_atom": -0.959, "structure_is_from": "the Materials Project"}, {"formula": "Bi2O3", "space_group": "P2_1/c", "share_of_atoms": 0.208, "formation_energy_eV_per_atom": -1.284, "structure_is_from": "the Materials Project"}, {"formula": "Au", "share_of_atoms": 0.167}], "energy_above_that_mixture_meV_per_atom": 140}, "notes_on_the_results": {"notes": ["Through its 6 O, Bi shares edges with 6 Bi. That count leaves out Au.", "Another structure of this formula, one from the Materials Project in space group P2_1/m, lies 91 meV per atom below the crystal. That structure has a formation energy of −0.818 eV per atom and 17.5 Å³ per atom, and is listed with 8 atoms in its primitive cell. On its own mesh of k-points, that structure's gap is 1.5 eV in r²SCAN.", "No moments survive from a start with parallel spins.", "The band gap is indirect, from the zone-boundary point k = (0, 0.5, 1) to Γ. The least direct gap lies at Γ. Here k is in the reciprocal axes of the conventional cell.", "In our tests on compounds of Rh, Ir, Pd, Pt or Au with oxygen or a halogen, so narrow a gap in r²SCAN was typically 45 to 65% narrower than HSE06's, which may itself be too wide."]}, "run_times": {"relaxation_and_ground_state": ["The learned potential PET-MAD, first guess at the structure, which DFT may not use (4 atoms): 11 s on 4 vCPUs (Intel Xeon).", "r²SCAN single point, 4 runs (4 atoms): from 5 s (108 k-points, spin-polarised) to 11 s (512 k-points) on 4 vCPUs (Intel Xeon), summing to 33 s.", "r²SCAN relaxation (4 atoms, 256 k-points, 5 steps): 10 s on 4 vCPUs (Intel Xeon).", "r²SCAN single point with band energies, 2 runs (4 atoms, 338 k-points): 9 s (bands at 17 k-points) and 13 s (bands at 154 k-points) on 4 vCPUs (Intel Xeon).", "r²SCAN+SOC single point with band energies, 2 runs (4 atoms, 196 k-points): 8 s (with a search for the band edges over many further k-points) and 12 s (bands at 10 k-points) on 4 vCPUs (Intel Xeon).", "Together these used 6.4 vCPU-minutes."]}}